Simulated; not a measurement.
{"formula": "RbTl2ScBr6", "space_group": "R-3", "property": "refractive index and optical absorption", "method": {"name": "r²SCAN+rVV10 by independent particles, moved to HSE06's gap, without excitons, local fields, phonons or spin–orbit coupling", "program": "dft", "known_error": "In our tests on 54 crystals with direct gaps over 1.2 eV, it missed the refractive index measured below the gap by 3% on average, while Abbe numbers were about a quarter too high, and absorption near the edge was often only half the measured."}, "notes": ["If p, d or f levels of Tl form a band edge, spin–orbit coupling mixes them, which can brighten a weak or forbidden transition, though not one that parity forbids.", "The onsets share the error of HSE06's gap. In our tests on ten halides of Tl or Pb, HSE06 without spin–orbit coupling missed the measured gap by 0.3 eV on average, either way.", "In our tests on five halides of Tl or Pb, HSE06's gap with the coupling was 0.4 to 1.0 eV narrower than the measured one.", "Coordinates of k are in the reciprocal axes of the conventional cell.", "The remaining notes are on the crystal's structure and ground state.", "The gap of a halide in r²SCAN+rVV10 is typically 25 to 35% too narrow, by our tests."], "caution": "Some of these results are doubtful; see the notes after them.", "values": {"refractive_index_at_long_wavelengths": 1.92, "electronic_permittivity": 3.68, "refractive_index_at_589_nm": 1.98, "refractive_index_at_589_nm_by_polarisation": {"across c": 1.99, "along c": 1.98}, "birefringence_at_long_wavelengths": 0.009, "birefringence_at_589_nm": 0.009, "abbe_number": 20, "onset_of_direct_absorption_at_1_per_μm_eV": 4.24, "onset_above_band_gap_eV": 0.04, "onset_of_direct_absorption_at_10_per_μm_eV": 4.43, "direct_absorption_at_589_nm_per_μm": 0, "efficiency_of_an_ideal_solar_cell_0.5_μm_thick_by_direct_absorption_percent": 0.0}, "structure": {"cell": {"a": 8.385, "c": 17.606}, "sites": [["Rb", "3a", 0, 0, 0], ["Tl", "6c", 0, 0, 0.269], ["Sc", "3b", 0, 0, 0.5], ["Br", "18f", 0.0306, 0.2711, 0.5871]], "relaxed_in": "r²SCAN+rVV10", "starting_structure": "a calculated one from the Alexandria database"}, "ground_state": {"method": "r²SCAN+rVV10", "program": "dft", "energy_above_hull_meV_per_atom": 45, "magnetic_order": "none"}, "notes_on_the_results": {"notes": ["Every transition is moved up by 0.76 eV, which makes the least direct gap 4.20 eV, as in HSE06. That is also its band gap.", "The transition across r²SCAN+rVV10's least direct gap, at the zone-boundary point k = (0, 0, 1.5), is forbidden or nearly so: its Kane energy 2|p|²/m is under 0.01 eV. The first transition at that point whose mean Kane energy is 1 eV or more lies 0.36 eV higher.", "The polarisations' onsets lie close together: their spread, from where one reaches 1 per μm to where all do, is 0.04 eV.", "Up to 11 eV, the mean ε₂, smoothed by 0.1 eV, has peaks of 3.1 at 4.8 eV, 6.4 at 6.5 eV and 2.1 at 8.5 eV.", "Spin–orbit coupling, which is left out, narrows the least direct gap by 0.18 eV, and may move the onsets by as much.", "The remaining notes are on the crystal's structure and ground state.", "The crystal's relaxation began in space group R3 with 10 atoms in the primitive cell, and ended within 0.03 Å of the higher symmetry of space group R-3."]}, "run_times": {"this_property": ["HSE06 single point with band energies (10 atoms, 3×3×3 k-mesh, bands at 3 k-points): 26 s on 16 vCPUs (Intel Xeon).", "r²SCAN+rVV10 single point with independent-particle optics (10 atoms, 4×4×4 k-mesh, 110 bands, k·p interpolation between the k-points): 62 s on 4 vCPUs (Intel Xeon).", "r²SCAN+rVV10 single point with independent-particle optics (10 atoms, 4×4×4 k-mesh, 1 k-point for the optics, 30 empty bands): 41 s on 4 vCPUs (Intel Xeon).", "Together these used 14 vCPU-minutes."]}}